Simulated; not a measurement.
{"formula": "Cu2NiTi3S8", "space_group": "R-3m", "property": "orbital make-up of the electronic states", "method": {"name": "r²SCAN, with Löwdin's projections of the states", "program": "our DFT code", "known_error": "In our tests on 61 crystals, our DFT code and VASP agreed within 0.05 eV on a centre and 1 point on a share nine times in ten, but another choice of orbitals often changes a share by 10 to 60% of itself, and typically moves a centre by 0.1 eV, or by 0.3 for an early metal's d and 0.7 for a metal's p."}, "notes": ["Our DFT code projects the states on free atoms' orbitals, made orthogonal by Löwdin's method, and our own script averages over energy, so counts and shares are approximate.", "A shell's centre is the mean energy of the middle 80% of its filled states, over all its element's atoms, and its marks are the means around their 10% and 90% points. Its count includes its share of the bonds, so a formally empty shell has one too.", "Energies are from the Fermi level, and states are counted down to −12 eV, or −17 for Ti 3d and S 3p. A shell may have gaps between its marks, so its centre is a mean and needn't be a level. Weight in a distant band can pull a mark far out, and the centre too.", "Densities of states are of both spins, and are converged to about 5%, except beside narrow peaks and in dips. Those at the Fermi level are averaged over about 0.1 eV, so beside a steep edge they take in its tail.", "The rest of the states lies in shells that aren't named, such as most elements' outer s, or in no orbital, as between the atoms. Most metals' empty p shells aren't projected on, so their neighbours' counts and shares take in part of that weight.", "The remaining notes are on the crystal's structure and ground state.", "r²SCAN can give a metal moments that are too large, or that the real one lacks, and can choose the wrong order."], "caution": "The crystal's structure or ground state is in some doubt; see the notes after the results.", "structure": {"cell": {"a": 7.004, "c": 17.335}, "sites": [["Cu", "6c", 0, 0, 0.3774], ["Ni", "3a", 0, 0, 0], ["Ti", "9d", 0.5, 0, 0.5], ["S", "6c", 0, 0, 0.2466], ["S", "18h", 0.1576, 0.8424, 0.085]], "relaxed_in": "r²SCAN", "starting_structure": "a calculated one from the Materials Project"}, "values": {"filled_shells": {"Cu 3d": {"electrons_per_atom": 9.6, "centre_eV": -2.35, "lower_mark_eV": -4.3, "upper_mark_eV": -1.1}, "Ni 3d": {"electrons_per_atom": 8.5, "centre_eV": -2.51, "lower_mark_eV": -4.6, "upper_mark_eV": -1.1}, "Ti 3d": {"electrons_per_atom": 2.6, "centre_eV": -3.32, "lower_mark_eV": null, "upper_mark_eV": -0.9}, "S 3p": {"electrons_per_atom": 4.7, "centre_eV": -3.65, "lower_mark_eV": -5.6, "upper_mark_eV": -1.2}}, "states_at_the_fermi_level_per_eV_per_atom": 0.075, "mean_states_per_eV_per_atom_in_ranges_from_the_fermi_level": {"−1.5 to 0 eV": 0.63, "−0.3 to 0 eV": 0.31, "0 to 0.3 eV": 0.14, "0 to 1.5 eV": 0.69}, "shares_at_the_fermi_level_percent": {"S 3p": 48, "Ti 3d": 27, "Cu 3d": 16, "Ni 3d": 5, "the rest": 5}, "states_at_the_fermi_level_per_eV_per_atom_of_its_element": {"Cu 3d": 0.082, "Ni 3d": 0.05, "Ti 3d": 0.096, "S 3p": 0.062}}, "ground_state": {"method": "r²SCAN", "program": "our DFT code", "energy_above_hull_meV_per_atom": 0, "magnetic_order": "antiferromagnetic"}, "notes_on_the_results": {"notes": ["Part of Ti 3d lies far down, among the s bands, which pull its lower mark down to −8.3 eV, so that isn't given as a value.", "Within 1.5 eV of the Fermi level the density of states, per eV and atom and averaged over about 0.1 eV, is highest (1.57) at the upper end of that range. Within 1.5 eV of the Fermi level it is lowest (0.065) at +0.05 eV.", "The remaining notes are on the crystal's structure and ground state.", "The ground state's bands, in r²SCAN, touch or overlap only slightly, and that functional can close a real gap."]}, "run_times": {"this_property": ["Our DFT code, r²SCAN single point with density of states (28 atoms, 6×6×6 k-mesh, 11×11×11 k-mesh for the density of states, spin-polarised): 2.1 min on 16 vCPUs (AMD EPYC)."]}}